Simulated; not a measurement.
{"formula": "SrRuO4", "space_group": "I4_1/a", "property": "shifts of the vibrations at Γ with pressure", "method": {"name": "harmonic modes at Γ, from force constants by displacements in r²SCAN, in cells with 2% less and more volume, with the shape and atoms relaxed, in the same magnetic order", "program": "Our DFT code, with our own scripts for the modes and their slopes", "known_error": "We haven't tested a magnet's slopes against measurement, but in 14 insulators without moments, half of 62 measured slopes, all under 10 cm⁻¹ per GPa, were met within 0.4."}, "notes": ["A Grüneisen parameter is −d ln ν/d ln V, and a slope is that times the frequency over the bulk modulus, both at zero pressure and 0 K.", "In our tests, two codes' Grüneisen parameters differed by up to 0.15 for lines above 170 cm⁻¹, and mostly by up to 0.4 for those from 90 to 150, and none under 90 was compared. For a line near 90 cm⁻¹ that pressure softens fast, they were −5.9 and −4.4.", "Polar modes are taken at their transverse frequencies.", "The magnetic order lowers the symmetry, and so splits some lines. Their means are given.", "The remaining notes are on the crystal's structure and ground state.", "r²SCAN can choose the wrong magnetic order, or give one to a crystal that really has none."], "caution": "The crystal's structure or ground state is in some doubt; see the notes after the results.", "values": {"highest_mode_slope_cm-1_per_GPa": 3.6, "highest_mode_gruneisen_parameter": 0.31, "least_gruneisen_parameter_of_modes_from_50_cm-1": -5.5, "modes": [{"frequency_cm-1": 76, "symmetry": "Bg", "allowed_in": "Raman", "gruneisen_parameter": -1.7, "slope_cm-1_per_GPa": -1.8, "kinetic_energy_and_motion": "Ru 70%, O 18%; shifts RuO₄ groups"}, {"frequency_cm-1": 77, "symmetry": "Eu", "allowed_in": "infrared", "gruneisen_parameter": -5.5, "slope_cm-1_per_GPa": -5.9, "kinetic_energy_and_motion": "O 88%"}, {"frequency_cm-1": 99, "symmetry": "Eg", "allowed_in": "Raman", "gruneisen_parameter": 0.6, "slope_cm-1_per_GPa": 0.8, "kinetic_energy_and_motion": "Ru 41%, Sr 39%, O 20%"}, {"frequency_cm-1": 132, "symmetry": "Eg", "allowed_in": "Raman", "gruneisen_parameter": 2.4, "slope_cm-1_per_GPa": 4.3, "kinetic_energy_and_motion": "Sr 55%, Ru 27%, O 18%"}, {"frequency_cm-1": 137, "symmetry": "Au", "allowed_in": "infrared", "gruneisen_parameter": 1.1, "slope_cm-1_per_GPa": 2.0, "kinetic_energy_and_motion": "Sr 46%, Ru 43%"}, {"frequency_cm-1": 159, "symmetry": "Eu", "allowed_in": "infrared", "gruneisen_parameter": 1.9, "slope_cm-1_per_GPa": 4.2, "kinetic_energy_and_motion": "Sr 53%, Ru 33%"}, {"frequency_cm-1": 160, "symmetry": "Bg", "allowed_in": "Raman", "gruneisen_parameter": 2.8, "slope_cm-1_per_GPa": 6.2, "kinetic_energy_and_motion": "Sr 87%"}, {"frequency_cm-1": 175, "symmetry": "Ag", "allowed_in": "Raman", "gruneisen_parameter": 1.46, "slope_cm-1_per_GPa": 3.5, "kinetic_energy_and_motion": "O 100%; turns RuO₄ groups"}, {"frequency_cm-1": 180, "symmetry": "Au", "allowed_in": "infrared", "gruneisen_parameter": -0.42, "slope_cm-1_per_GPa": -1.0, "kinetic_energy_and_motion": "O 81%, Sr 17%; bends RuO₄ groups"}, {"frequency_cm-1": 207, "symmetry": "Bu", "allowed_in": "neither Raman nor infrared", "gruneisen_parameter": 0.46, "slope_cm-1_per_GPa": 1.3, "kinetic_energy_and_motion": "O 100%; turns RuO₄ groups"}, {"frequency_cm-1": 218, "symmetry": "Eg", "allowed_in": "Raman", "gruneisen_parameter": 1.63, "slope_cm-1_per_GPa": 4.9, "kinetic_energy_and_motion": "O 83%; turns RuO₄ groups"}, {"frequency_cm-1": 249, "symmetry": "Eu", "allowed_in": "infrared", "gruneisen_parameter": 1.69, "slope_cm-1_per_GPa": 5.8, "kinetic_energy_and_motion": "O 89%"}, {"frequency_cm-1": 297, "symmetry": "Ag", "allowed_in": "Raman", "gruneisen_parameter": 0.87, "slope_cm-1_per_GPa": 3.6, "kinetic_energy_and_motion": "O 100%; bends RuO₄ groups"}, {"frequency_cm-1": 298, "symmetry": "Bg", "allowed_in": "Raman", "gruneisen_parameter": 0.99, "slope_cm-1_per_GPa": 4.0, "kinetic_energy_and_motion": "O 100%; bends RuO₄ groups"}, {"frequency_cm-1": 301, "symmetry": "Eg", "allowed_in": "Raman", "gruneisen_parameter": 1.43, "slope_cm-1_per_GPa": 5.9, "kinetic_energy_and_motion": "O 95%; bends RuO₄ groups"}, {"frequency_cm-1": 317, "symmetry": "Bg", "allowed_in": "Raman", "gruneisen_parameter": 0.65, "slope_cm-1_per_GPa": 2.9, "kinetic_energy_and_motion": "O 94%; bends RuO₄ groups"}, {"frequency_cm-1": 353, "symmetry": "Au", "allowed_in": "infrared", "gruneisen_parameter": 1.02, "slope_cm-1_per_GPa": 5.0, "kinetic_energy_and_motion": "O 97%; bends RuO₄ groups"}, {"frequency_cm-1": 371, "symmetry": "Bu", "allowed_in": "neither Raman nor infrared", "gruneisen_parameter": 1.22, "slope_cm-1_per_GPa": 6.2, "kinetic_energy_and_motion": "O 100%; bends RuO₄ groups"}, {"frequency_cm-1": 750, "symmetry": "Eg", "allowed_in": "Raman", "gruneisen_parameter": 0.44, "slope_cm-1_per_GPa": 4.6, "kinetic_energy_and_motion": "O 84%, Ru 16%; stretches Ru–O antisymmetrically"}, {"frequency_cm-1": 755, "symmetry": "Au", "allowed_in": "infrared", "gruneisen_parameter": 0.38, "slope_cm-1_per_GPa": 3.9, "kinetic_energy_and_motion": "O 86%; stretches Ru–O antisymmetrically"}, {"frequency_cm-1": 760, "symmetry": "Eu", "allowed_in": "infrared", "gruneisen_parameter": 0.38, "slope_cm-1_per_GPa": 4.0, "kinetic_energy_and_motion": "O 83%, Ru 17%; stretches Ru–O antisymmetrically"}, {"frequency_cm-1": 789, "symmetry": "Bg", "allowed_in": "Raman", "gruneisen_parameter": 0.33, "slope_cm-1_per_GPa": 3.5, "kinetic_energy_and_motion": "O 83%, Ru 17%; stretches Ru–O antisymmetrically"}, {"frequency_cm-1": 826, "symmetry": "Bu", "allowed_in": "neither Raman nor infrared", "gruneisen_parameter": 0.28, "slope_cm-1_per_GPa": 3.2, "kinetic_energy_and_motion": "O 100%; stretches Ru–O symmetrically"}, {"frequency_cm-1": 847, "symmetry": "Ag", "allowed_in": "Raman", "gruneisen_parameter": 0.31, "slope_cm-1_per_GPa": 3.6, "kinetic_energy_and_motion": "O 100%; stretches Ru–O symmetrically"}], "bulk_modulus_GPa": 73, "percent_change_of_axes_for_1_percent_of_volume": {"a": 0.28, "c": 0.45}}, "structure": {"origin_choice": 2, "cell": {"a": 5.379, "c": 12.095}, "sites": [["Sr", "4a", 0, 0.25, 0.125], ["Ru", "4b", 0, 0.25, 0.625], ["O", "16f", 0.1367, 0.0101, 0.7052]], "relaxed_in": "r²SCAN", "starting_structure": "a calculated one from the Open Quantum Materials Database"}, "ground_state": {"method": "r²SCAN", "program": "our DFT code", "energy_above_hull_meV_per_atom": 0, "magnetic_order": "antiferromagnetic"}, "notes_on_the_results": {"notes": ["A separate calculation of its harmonic spectrum, by frozen waves, found no imaginary mode at its own wavevectors.", "The remaining notes are on the crystal's structure and ground state.", "An estimate puts this formula's other structure higher. It rests on a stored DFT result in VASP's r²SCAN, shifted by a fit to the scale of our DFT code's r²SCAN. Only the shift depends on a structure that a learned potential relaxed.", "Without a U, the gap in r²SCAN of a compound with moments on an open d shell can be several times too narrow.", "The ground state leaves out spin–orbit coupling, which is strong on Ru, and can change or remove the moments, and with them the order and any gap."]}, "run_times": {"this_property": ["Our DFT code, r²SCAN relaxation in a fixed cell, 9 runs (24 atoms, 120 k-points, spin-polarised): from 45 s (2 steps) to 1.7 min (5 steps) on 16 vCPUs (AMD EPYC), summing to 12 min.", "Our DFT code, r²SCAN finite-difference Γ-point phonons with their ground state, 3 runs (24 atoms, 64 k-points, spin-polarised): 11 to 20 min each on 16 vCPUs (AMD EPYC), summing to 44 min.", "Together these used 15 vCPU-hours."]}}